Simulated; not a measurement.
{"formula": "Bi2O2Se", "space_group": "C2/c", "property": "shifts of the vibrations at Γ with pressure", "method": {"name": "harmonic modes at Γ, from force constants by displacements in r²SCAN+rVV10, in cells with 2% less and more volume, with the shape and atoms relaxed", "program": "The DFT code, with our own scripts for the modes and their slopes", "known_error": "In our tests on 14 insulators without moments, half of 62 measured slopes, all under 10 cm⁻¹ per GPa, were met within 0.4, and nine in ten within 1.1."}, "notes": ["A Grüneisen parameter is −d ln ν/d ln V, and a slope is that times the frequency over the bulk modulus, both at zero pressure and 0 K.", "In our tests, two codes' Grüneisen parameters differed by up to 0.15 for lines above 170 cm⁻¹, and mostly by up to 0.4 for those from 90 to 150, and none under 90 was compared. For a line near 90 cm⁻¹ that pressure softens fast, they were −5.9 and −4.4.", "Polar modes are taken at their transverse frequencies.", "The cell's angles change too, so the axes' changes needn't add up to the volume's.", "The vibrations are calculated without spin–orbit coupling, which can shift them with such heavy atoms.", "The remaining notes are on the crystal's structure and ground state.", "Without spin–orbit coupling, the gap in r²SCAN+rVV10 of a compound of Pb, Bi or Po can be far wider than the real one, as it is in PbTe and Bi₂Te₃.", "With spin–orbit coupling a gap in r²SCAN+rVV10 is usually too narrow, so it needn't be nearer the real one than the gap without."], "caution": "The crystal's structure or ground state is in some doubt; see the notes after the results.", "values": {"highest_mode_slope_cm-1_per_GPa": 2.3, "highest_mode_gruneisen_parameter": 0.26, "least_gruneisen_parameter_of_modes_from_50_cm-1": -0.61, "modes": [{"frequency_cm-1": 51, "symmetry": "Bg", "allowed_in": "Raman", "gruneisen_parameter": 4.5, "slope_cm-1_per_GPa": 4.3, "kinetic_energy_and_motion": "Bi 80%, Se 18%"}, {"frequency_cm-1": 69, "symmetry": "Bu", "allowed_in": "infrared", "gruneisen_parameter": 3.4, "slope_cm-1_per_GPa": 4.3, "kinetic_energy_and_motion": "Se 70%, Bi 26%"}, {"frequency_cm-1": 70, "symmetry": "Au", "allowed_in": "infrared", "gruneisen_parameter": 1.4, "slope_cm-1_per_GPa": 1.8, "kinetic_energy_and_motion": "Bi 99%"}, {"frequency_cm-1": 72, "symmetry": "Bg", "allowed_in": "Raman", "gruneisen_parameter": 4.1, "slope_cm-1_per_GPa": 5.4, "kinetic_energy_and_motion": "Bi 87%"}, {"frequency_cm-1": 75, "symmetry": "Ag", "allowed_in": "Raman", "gruneisen_parameter": 0.5, "slope_cm-1_per_GPa": 0.7, "kinetic_energy_and_motion": "Bi 90%"}, {"frequency_cm-1": 79, "symmetry": "Ag", "allowed_in": "Raman", "gruneisen_parameter": 1.2, "slope_cm-1_per_GPa": 1.7, "kinetic_energy_and_motion": "Bi 99%"}, {"frequency_cm-1": 79, "symmetry": "Bu", "allowed_in": "infrared", "gruneisen_parameter": 1.5, "slope_cm-1_per_GPa": 2.1, "kinetic_energy_and_motion": "Bi 73%, Se 25%"}, {"frequency_cm-1": 84, "symmetry": "Bg", "allowed_in": "Raman", "gruneisen_parameter": 3.3, "slope_cm-1_per_GPa": 5.0, "kinetic_energy_and_motion": "Se 58%, O 27%, Bi 15%"}, {"frequency_cm-1": 94, "symmetry": "Au", "allowed_in": "infrared", "gruneisen_parameter": 2.0, "slope_cm-1_per_GPa": 3.5, "kinetic_energy_and_motion": "Se 76%, Bi 22%"}, {"frequency_cm-1": 95, "symmetry": "Bg", "allowed_in": "Raman", "gruneisen_parameter": 0.8, "slope_cm-1_per_GPa": 1.4, "kinetic_energy_and_motion": "Se 59%, Bi 25%, O 16%"}, {"frequency_cm-1": 118, "symmetry": "Bu", "allowed_in": "infrared", "gruneisen_parameter": 1.7, "slope_cm-1_per_GPa": 3.6, "kinetic_energy_and_motion": "Se 65%, Bi 32%"}, {"frequency_cm-1": 122, "symmetry": "Ag", "allowed_in": "Raman", "gruneisen_parameter": 0.5, "slope_cm-1_per_GPa": 1.1, "kinetic_energy_and_motion": "Se 67%, Bi 32%"}, {"frequency_cm-1": 135, "symmetry": "Au", "allowed_in": "infrared", "gruneisen_parameter": 1.1, "slope_cm-1_per_GPa": 2.8, "kinetic_energy_and_motion": "Bi 92%"}, {"frequency_cm-1": 148, "symmetry": "Ag", "allowed_in": "Raman", "gruneisen_parameter": -0.3, "slope_cm-1_per_GPa": -0.7, "kinetic_energy_and_motion": "Bi 78%, Se 22%"}, {"frequency_cm-1": 164, "symmetry": "Bg", "allowed_in": "Raman", "gruneisen_parameter": 0.6, "slope_cm-1_per_GPa": 1.7, "kinetic_energy_and_motion": "Bi 74%, Se 24%"}, {"frequency_cm-1": 194, "symmetry": "Bg", "allowed_in": "Raman", "gruneisen_parameter": 0.5, "slope_cm-1_per_GPa": 1.8, "kinetic_energy_and_motion": "O 49%, Se 34%, Bi 16%"}, {"frequency_cm-1": 205, "symmetry": "Bu", "allowed_in": "infrared", "gruneisen_parameter": 0.87, "slope_cm-1_per_GPa": 3.2, "kinetic_energy_and_motion": "O 89%; stretches Bi–O"}, {"frequency_cm-1": 275, "symmetry": "Ag", "allowed_in": "Raman", "gruneisen_parameter": 0.29, "slope_cm-1_per_GPa": 1.4, "kinetic_energy_and_motion": "O 99%"}, {"frequency_cm-1": 281, "symmetry": "Au", "allowed_in": "infrared", "gruneisen_parameter": 0.02, "slope_cm-1_per_GPa": 0.1, "kinetic_energy_and_motion": "O 95%"}, {"frequency_cm-1": 296, "symmetry": "Bu", "allowed_in": "infrared", "gruneisen_parameter": 0.43, "slope_cm-1_per_GPa": 2.3, "kinetic_energy_and_motion": "O 94%; stretches Bi–O"}, {"frequency_cm-1": 329, "symmetry": "Au", "allowed_in": "infrared", "gruneisen_parameter": 0.08, "slope_cm-1_per_GPa": 0.5, "kinetic_energy_and_motion": "O 94%; stretches Bi–O"}, {"frequency_cm-1": 375, "symmetry": "Bg", "allowed_in": "Raman", "gruneisen_parameter": 0.02, "slope_cm-1_per_GPa": 0.1, "kinetic_energy_and_motion": "O 99%; stretches Bi–O"}, {"frequency_cm-1": 379, "symmetry": "Bu", "allowed_in": "infrared", "gruneisen_parameter": -0.61, "slope_cm-1_per_GPa": -4.2, "kinetic_energy_and_motion": "O 95%; stretches Bi–O"}, {"frequency_cm-1": 396, "symmetry": "Ag", "allowed_in": "Raman", "gruneisen_parameter": 0.55, "slope_cm-1_per_GPa": 3.9, "kinetic_energy_and_motion": "O 100%; stretches Bi–O"}, {"frequency_cm-1": 418, "symmetry": "Ag", "allowed_in": "Raman", "gruneisen_parameter": -0.06, "slope_cm-1_per_GPa": -0.5, "kinetic_energy_and_motion": "O 99%; stretches Bi–O"}, {"frequency_cm-1": 469, "symmetry": "Bg", "allowed_in": "Raman", "gruneisen_parameter": 0.18, "slope_cm-1_per_GPa": 1.5, "kinetic_energy_and_motion": "O 98%; stretches Bi–O"}, {"frequency_cm-1": 489, "symmetry": "Au", "allowed_in": "infrared", "gruneisen_parameter": 0.26, "slope_cm-1_per_GPa": 2.3, "kinetic_energy_and_motion": "O 97%; stretches Bi–O"}], "bulk_modulus_GPa": 55, "percent_change_of_axes_for_1_percent_of_volume": {"a": 0.64, "b": 0.17, "c": 0.23}}, "structure": {"cell": {"a": 9.985, "b": 6.789, "c": 6.963, "beta": 123.51}, "sites": [["Bi", "8f", 0.1355, 0.1845, 0.1679], ["O", "8f", 0.1146, 0.0965, 0.4808], ["Se", "4e", 0, 0.576, 0.25]], "relaxed_in": "r²SCAN+rVV10", "starting_structure": "a calculated one from the Alexandria database"}, "ground_state": {"method": "r²SCAN+rVV10", "program": "dft", "energy_above_hull_meV_per_atom": 127, "magnetic_order": "none"}, "notes_on_the_results": {"notes": ["A separate calculation of its harmonic spectrum, by frozen waves, found no imaginary mode at its own wavevectors.", "The remaining notes are on the crystal's structure and ground state.", "The crystal lies 127 meV per atom above another structure of this formula, one from the Materials Project in space group I4/mmm."]}, "run_times": {"this_property": ["r²SCAN+rVV10 relaxation in a fixed cell, 9 runs (10 atoms, 6×6×6 k-mesh): from 8 s (3 steps) to 20 s (5 steps) on 16 vCPUs (AMD EPYC), summing to 2.0 min.", "r²SCAN+rVV10 finite-difference Γ-point phonons with their ground state, 3 runs (10 atoms, 80 k-points): 59 to 84 s each on 16 vCPUs (AMD EPYC), summing to 3.4 min.", "Together these used 86 vCPU-minutes."]}}